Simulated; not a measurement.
{"formula": "Cu3VS4", "space_group": "P-43m", "property": "doping limits", "method": {"name": "r²SCAN supercells of the charged native defects, at one k-point, corrected for their size, and set against HSE06's band edges", "program": "VASP 6.6.1, with our DFT code for the band edges and the permittivity, and pydefect 0.10.1 for the correction", "known_error": "Where two crystals' limits differed by 0.75 eV or more, the one with the lower value had reached the higher measured carrier density in 26 of 26 p-type pairs, mostly against three oxides, and 36 of 47 n-type ones, and in wide gaps the limits can be too hopeful by 0.7 eV or more."}, "notes": ["The limits are from vacancies of Cu, V and S; interstitial Cu, V and S; the antisites S on Cu, S on V, Cu on S, V on S, V on Cu and Cu on V. Net charges are in brackets, with any spin. With its electrons paired, each is taken at its usual charges, or, if it has none, at growing charges of both signs, up to one that is too great for it, and beyond 4 only as far as its ions' full charges lead. Unpaired electrons are tried where one of those states has a level for them. A listed state needn't be the defect's stable one anywhere in the gap, and at a high charge may include carriers that the host traps beside it. The supercell has 64 atoms, and its images lie 10.8 Å apart. There, at one mean-value k-point, away from Γ, VASP relaxed 128 defect structures with PBEsol, and then, with r²SCAN, each defect's best at each charge that it held. A relaxation stops, often at its first step in the second functional, once it is predicted to gain under 4 meV more in the first or 8 meV in the second, and that gain is counted. One that runs out of steps may have up to 50 meV left. The size correction (after Kumagai and Oba) uses a static permittivity of 7.2.", "A limit is the Fermi level at which the first of these native defects costs nothing, and says nothing of whether a dopant dissolves or is shallow.", "The remaining notes are on the crystal's structure and ground state.", "r²SCAN puts Cu's and Ag's filled d levels too high, so such a compound's gap is typically 0.6 to 1.1 eV too narrow, and can close."], "structure": {"cell": {"a": 5.375}, "sites": [["Cu", "3c", 0, 0.5, 0.5], ["V", "1b", 0.5, 0.5, 0.5], ["S", "4e", 0.2632, 0.2632, 0.2632]], "relaxed_in": "r²SCAN", "starting_structure": "a measured one from the Crystallography Open Database"}, "values": {"host_band_gap_eV": 2.04, "p_type_limit_above_valence_band_eV": -0.54, "n_type_limit_below_conduction_band_eV": -0.11, "growth_for_these_limits": "the best for each doping"}, "ground_state": {"method": "r²SCAN", "program": "our DFT code", "energy_above_hull_meV_per_atom": 0, "magnetic_order": "none"}, "notes_on_the_results": {"notes": ["Aligned by the mean electrostatic potential, HSE06's valence-band top lies 0.58 eV below r²SCAN's, and its conduction-band bottom 0.26 eV above r²SCAN's, whose gap is 1.20 eV with the supercell's settings. The chemical potentials are bounded by the crystal's competing phases, calculated in our DFT code with r²SCAN at 0 K. Any lower form of its own formula is ignored.", "p-type limit: −0.54 eV, counted from the valence-band top into the gap, and so inside the band. Only with the Fermi level there would interstitial Cu (+) cost nothing. This is in the growth that favours p-type doping most, with chemical potentials, counted from the elements at 0 K, of −0.82 eV for Cu, −3.29 eV for V and 0.00 eV for S, in equilibrium with elemental S and solid VS₄ from the Materials Project.", "In that growth, with the Fermi level at the valence-band top, the formation energies, in the order in which the donors would pin it, are 0.54 eV for interstitial Cu (+), 1.81 eV for V on Cu (2+), 3.25 eV for interstitial V (3+, spin 1), 1.26 eV for S on Cu (+), 2.67 eV for interstitial V (2+, spin 3/2), 1.37 eV for V on Cu (+, spin 3/2), 6.20 eV for V on S (4+, spin 1/2), 7.77 eV for V on S (5+, spin 1), 9.49 eV for V on S (6+, spin 1/2), 8.09 eV for interstitial V (5+), 3.29 eV for the S vacancy (2+), 11.72 eV for V on S (7+, spin 1), 6.51 eV for V on S (3+, spin 2), 2.71 eV for the S vacancy (+, spin 1/2), 3.03 eV for S on V (+), 6.09 eV for V on S (2+, spin 3/2), 3.24 eV for interstitial V (+, spin 2), 3.93 eV for Cu on S (+) and 7.18 eV for V on S (+, spin 2). Where a defect costs more at a greater charge, by these energies it never takes that charge with the Fermi level in the gap. Interstitial Cu (+) has 3 S at 2.34 Å and 3 Cu at 2.71 Å.", "n-type limit: −0.11 eV, counted from the conduction-band bottom into the gap, and so inside the band. Only with the Fermi level there would the Cu vacancy (−) cost nothing. By HSE06's edges that is too near the edge to tell whether n-type doping is hindered. This is in the growth that favours n-type doping most, with chemical potentials, counted from the elements at 0 K, of 0.00 eV for Cu, −1.69 eV for V and −1.01 eV for S, in equilibrium with elemental Cu and solid V₃S₄ from the Materials Project.", "In that growth, with the Fermi level at the conduction-band bottom, the formation energies, in the order in which the acceptors would pin it, are 0.11 eV for the Cu vacancy (−), 2.62 eV for Cu on V (3−, spin 1/2), 3.52 eV for Cu on V (4−), 2.07 eV for Cu on V (2−, spin 1), 5.82 eV for the V vacancy (5−), 3.62 eV for the V vacancy (3−, spin 1), 3.04 eV for the V vacancy (2−, spin 3/2), 5.80 eV for S on V (3−), 3.90 eV for interstitial S (2−), 2.14 eV for Cu on V (−, spin 3/2), 2.47 eV for interstitial S (−, spin 1/2), 5.27 eV for S on V (2−, spin 1/2), 2.90 eV for Cu on S (−, spin 1), 6.17 eV for V on S (2−, spin 3/2), 3.36 eV for the V vacancy (−, spin 1), 5.05 eV for S on V (−) and 5.58 eV for V on S (−, spin 2). Where a defect costs more at a greater charge, by these energies it never takes that charge with the Fermi level in the gap. Around the Cu vacancy (−), its 4 nearest S (at first 2.29 Å away) move by under 0.05 Å on average, and its 2 nearest V (at first 2.69 Å away) move by under 0.05 Å on average.", "Interstitial V (4+), S on Cu (3+), S on Cu (2+), S on V (3+), S on V (2+), Cu on S (3+), Cu on S (2+), V on S (8+), V on Cu (4+) and V on Cu (3+) are left out, since each doesn't hold that charge here, and takes electrons from the valence band or from distant atoms. The S vacancy (2−), the S vacancy (−), the V vacancy (4−), S on V (5−), S on V (4−), Cu on S (3−), Cu on S (2−) and V on S (3−) are left out, since each doesn't hold that charge here, and gives electrons to the conduction band or to distant atoms. Whether a defect holds a charge was tested only in PBEsol or r²SCAN, so a state that is left out might be held with the Fermi level between r²SCAN's band edge and HSE06's. Both limits lie beyond r²SCAN's own band edges, so such a state could pin the Fermi level sooner. A hole or an electron in a wide orbital that is made of a band's own states is taken to move with that band's edge from r²SCAN to HSE06. The formation energies above include that change, which is 3.49 eV for interstitial V (5+), 0.58 eV for interstitial V (3+, spin 1), 1.16 eV for V on S (5+, spin 1), 2.33 eV for V on S (7+, spin 1), 1.75 eV for V on S (6+, spin 1/2) and 0.26 eV for V on S (2−, spin 3/2)."]}, "run_times": {"this_property": ["Our DFT code, r²SCAN single point (8 atoms, 54 k-points): 7 s on 4 vCPUs (AMD EPYC).", "Our DFT code, HSE06 single point with band energies (8 atoms, 5×5×5 k-mesh, bands at 4 k-points): 64 s on 16 vCPUs (AMD EPYC).", "Our DFT code, r²SCAN single point with band energies (8 atoms, 128 k-points, bands at 4 k-points): 7 s on 4 vCPUs (AMD EPYC).", "Our DFT code, r²SCAN DFPT Γ-point phonons, permittivity and Born charges with their ground state (8 atoms, 5×5×5 k-mesh, further k-points of its own for the field's response): 19 s on 16 vCPUs (AMD EPYC).", "pydefect, finite-size charge corrections, 195 runs: 2 to 5 s each on 4 vCPUs, summing to 8.0 min.", "Its runs, timed or not, include those on the perfect crystal, and any on an element, but not those behind its hull of competing phases."]}}